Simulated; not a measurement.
{"formula": "Ca3Ge2Si2", "space_group": "Immm", "property": "Bader charges", "method": {"name": "r²SCAN, with Bader's analysis of the density", "program": "our DFT code", "known_error": "In our tests on over 100 crystals, our DFT code's and VASP's mean charges of an element differed by 0.01 e in the median, and by about 0.3 e at most, in perchlorates, where our DFT code's match a calculation with all the electrons."}, "notes": ["Sites are numbered by element in the order of the structure's list, and are given only where an element's atoms differ by 0.05 e or more.", "A Bader charge is not an oxidation state: in a salt it's usually smaller, and in an alloy it also counts how the atoms share the space.", "Our own script averages the atoms' charges, and gives any maximum of the density on a bond between two like atoms of a non-metal or metalloid to those atoms.", "Electrons between the atoms, as in an electride, count as an atom's unless the density has a maximum there."], "values": {"mean_charges_e": {"Ca": 1.34, "Ge": -1.27, "Si": -0.74}, "charges_of_unlike_sites_e": {"Ca1": 1.37, "Ca2": 1.32}, "mean_basin_volumes_Å3": {"Ca": 14.8, "Ge": 32.8, "Si": 25.0}}, "structure": {"cell": {"a": 3.937, "b": 4.513, "c": 18.009}, "sites": [["Ca", "2a", 0, 0, 0], ["Ca", "4j", 0.5, 0, 0.1826], ["Ge", "4j", 0.5, 0, 0.3533], ["Si", "4i", 0, 0, 0.4343]], "relaxed_in": "r²SCAN", "starting_structure": "a calculated one from the Open Quantum Materials Database"}, "ground_state": {"method": "r²SCAN", "program": "our DFT code", "energy_above_hull_meV_per_atom": 46, "magnetic_order": "none"}, "notes_on_the_results": {"notes": ["The remaining notes are on the crystal's structure and ground state.", "Another structure of this formula, one from Alexandria in space group C2/m, lies 6 meV per atom below the crystal."]}, "run_times": {"this_property": ["Our DFT code, r²SCAN single point with Bader charges (7 atoms, 640 k-points): 26 s on 4 vCPUs (Intel Xeon)."]}}